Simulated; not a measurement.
{"formula": "FeCo2SnN", "space_group": "P4/mmm", "property": "optical response and colour of a metal", "method": {"name": "r²SCAN", "program": "dft", "known_error": "In our tests on 21 metals, its reflectance near 633 nm missed the measured one by 4 percentage points in the median, but by 19 to 28 in copper, TiN and AuAl₂, and in an earlier test by 38 in VN."}, "notes": ["The spectrum is that of independent particles, without local fields or spin–orbit coupling. The free electrons' damping isn't calculated, but taken as 0.1 eV. The transitions between bands are smeared by 0.1 eV, and their lifetimes, which would smooth peaks and dips, are left out.", "A reflectance is a flat surface's at normal incidence, and the colour is that of its mirror reflection in daylight. They and ε are means over polarisations. The film is free-standing and has that mean ε, and the sunlight is AM1.5G. The sphere is far smaller than the wavelength, and a value for a range is a mean over photon energy.", "These are the figures of the magnetic order that is given, and can change much with that order. The plasma energy and colour can be far off if the moments are false.", "The lowest plasmon is taken as the first energy at which ε₁ rises through zero with an ε₂ under 2, or under 5 if that zero is sharp. The strongest peak of energy loss can lie far higher. Over 8 eV ε₁ often grazes zero, so the plasmon can be many eV wide, and another zero could have counted. Its energy hasn't been tested against measurement.", "The remaining notes are on the crystal's structure and ground state.", "r²SCAN can give a metal moments that are too large, or that the real one lacks, and can choose the wrong order.", "r²SCAN puts the magnetic metals Cr, Fe and Co too low in energy beside many of their compounds, so this crystal's energy above the hull may be too high."], "caution": "The crystal's structure or ground state is in some doubt; see the notes after the results.", "values": {"unscreened_plasma_energy_of_free_electrons_eV": 2.59, "least_unscreened_plasma_energy_over_polarisations_eV": 2.31, "polarisation_of_plasmon_and_onset": "along c", "lowest_plasmon_eV": 16.36, "interband_onset_eV": null, "reflectance_percent": {"450 nm": 51, "550 nm": 54, "633 nm": 51, "650 nm": 51}, "permittivity_at_633_nm": {"ε1": 13, "ε2": 23}, "interband_ε2": {"0.5 eV": 15, "0.75 eV": 29, "1 eV": 26, "1.25 eV": 20, "1.5 eV": 19, "2 eV": 24, "3 eV": 17, "5 eV": 13}, "colour_CIELAB": {"L*": 78, "a*": -3, "b*": 2, "C*": 3}, "sunlight_absorbed_by_an_opaque_piece_percent": 48, "daylight_through_a_10_nm_film_percent": 17, "width_of_hyperbolic_range_eV": 0.0, "absorption_of_a_small_sphere_in_water_um2_per_um3": {"400 to 700 nm": 11, "700 to 1350 nm": 3.9}, "mean_interband_ε2_from_800_to_2500_nm": 23}, "structure": {"cell": {"a": 3.842, "c": 3.882}, "sites": [["Fe", "1a", 0, 0, 0], ["Co", "2e", 0, 0.5, 0.5], ["Sn", "1c", 0.5, 0.5, 0], ["N", "1b", 0, 0, 0.5]], "relaxed_in": "r²SCAN", "starting_structure": "a calculated one from the Alexandria database"}, "ground_state": {"method": "r²SCAN", "program": "dft", "energy_above_hull_meV_per_atom": 169, "magnetic_order": "ferrimagnetic", "kind_of_order_is_decided_in_this_method": false}, "notes_on_the_results": {"notes": ["The free electrons' plasma energy is 2.59 eV (2.3 across c and 3.1 along c). The plasmon is given for light polarised along c, where the crystal conducts best. That polarisation's ε₁ first rises through zero at 0.39 eV, but with an ε₂ of 24 that is too damped to count as a plasmon. The lowest zero that is sharp, or has little loss, is the plasmon at 16.36 eV.", "Up to 8 eV, the mean ε₂ of the transitions between bands has local peaks of 29 at 0.8 eV, 26 at 2.2 eV and 13 at 5.1 eV. For light polarised along c, the ε₂ of the transitions between bands is already over 1 at 0.3 eV, the lowest energy that is looked at, so no onset is given. A clear window, in which it stays under 1 just above the plasmon, is looked for only where the plasmon lies under 5 eV.", "At 633 nm, depending on the polarisation, it reflects 52% across c and 49% along c, a contrast of 4 points by the unrounded values.", "The absorption of a small sphere of it in water has no strong, clear peak between 0.5 and 5 eV, but rises to 37 μm² per μm³ by 5 eV. The sphere's plasmon needs ε₁ near −3.5 and a small ε₂.", "From 3.66 eV to 3.93 eV, ε₁ is negative for one polarisation and positive for another, and that is the widest of several such stretches. But to count as hyperbolic it has to be larger in size than ε₂ in both, and no such range is 0.05 eV wide. Within that stretch it comes nearest at 3.88 eV, where ε is 1.7 + 11i across c and −1.4 + 8.6i along c.", "The remaining notes are on the crystal's structure and ground state.", "The magnetic order is undecided, since the lowest states are too close to rank with confidence."]}, "run_times": {"this_property": ["r²SCAN single point with independent-particle optics (5 atoms, 1,568 k-points, 392-point k-mesh for the optics, 71 bands, k·p interpolation between the k-points, spin-polarised): 54 s on 4 vCPUs (AMD EPYC)."]}}